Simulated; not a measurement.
{"formula": "Ti4Ir3Cu", "space_group": "Fmmm", "property": "electric field gradients and quadrupole couplings", "method": {"name": "r²SCAN", "program": "dft", "known_error": "These runs use's own PAW data, which differ from the ground state's."}, "notes": ["The gradients are for atoms at rest. Vzz is the tensor's principal value of largest size. A coupling is the size of eQVzz/h, for the isotope's tabulated quadrupole moment Q (Stone, IAEA, INDC(NDS)-0833, 2021). A site's number counts its element's sites in the structure's order.", "Spin–orbit coupling is left out, which can move the gradients at and beside Ir. In our tests it moved some heavy elements' by next to nothing, and Bi's in Bi₂Se₃ by over half."], "caution": "Some of these results are doubtful; see the notes after them.", "values": {"sites": {"Ti": {"Vzz_1e21_V_per_m2": 0.67, "asymmetry": 0.64, "isotope": "49Ti", "quadrupole_coupling_size_MHz": 4.03, "highest_NQR_line_MHz": 0.825}, "Ir1": {"Vzz_1e21_V_per_m2": 8.79, "asymmetry": 0.54, "Vzz_axis": "along c", "isotope": "191Ir", "quadrupole_coupling_size_MHz": 173, "highest_NQR_line_MHz": 90.8}, "Ir2": {"Vzz_1e21_V_per_m2": 8.57, "asymmetry": 0.47, "Vzz_axis": "along b", "isotope": "191Ir", "quadrupole_coupling_size_MHz": 169, "highest_NQR_line_MHz": 87.6}, "Cu": {"Vzz_1e21_V_per_m2": 3.77, "asymmetry": 0.27, "isotope": "63Cu", "quadrupole_coupling_size_MHz": 20.0, "highest_NQR_line_MHz": 10.1}}}, "structure": {"cell": {"a": 5.934, "b": 6.73, "c": 11.777}, "sites": [["Ti", "16j", 0.25, 0.25, 0.1243], ["Ir", "4a", 0, 0, 0], ["Ir", "8i", 0, 0, 0.255], ["Cu", "4b", 0, 0, 0.5]], "relaxed_in": "r²SCAN", "starting_structure": "a calculated one from the Alexandria database"}, "ground_state": {"method": "r²SCAN", "program": "dft", "energy_above_hull_meV_per_atom": 20, "magnetic_order": "none"}, "notes_on_the_results": {"notes": ["By Löwdin's projections in the DFT code, Ir1's d orbitals hold 7.98 electrons, and dxy + dx²−y² − (dxz + dyz)/2 − dz² is +0.03, with z along the axis of Vzz; Ir2's d orbitals hold 8.02 electrons, and dxy + dx²−y² − (dxz + dyz)/2 − dz² is −0.09, with z along the axis of Vzz. These counts move charge from anions to cations, so they compare only between sites with like neighbours, and to about 0.03 electron. A positive imbalance makes Vzz more positive, but uneven p orbitals, which aren't counted, often outweigh it.", "The gradient at Ir1 and Ir2 is less sure than the known error says.", "At Ti and Cu, a coarser mesh of k-points may change the gradient by up to a quarter, or by 0.04 × 10²¹ V/m² where it is small."]}, "run_times": {"this_property": ["r²SCAN single point with electric field gradients (8 atoms, 3,456 k-points): 95 s on 4 vCPUs (Intel Xeon).", "r²SCAN single point with electric field gradients on a coarser k-mesh as a check (8 atoms, 1,536 k-points): 84 s on 4 vCPUs (Intel Xeon).", "r²SCAN single point (8 atoms, 720 k-points): 25 s on 4 vCPUs (AMD EPYC).", "Together these used 14 vCPU-minutes."]}}